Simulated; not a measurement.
{"series": "Lone atoms going under NiAl(100)", "what_changes": "the guest", "about": "These values are gathered from the members' own records, and the series may have further members that aren't given here. A pair of members is compared in the methods that have both. The methods disagree on it if two put it in opposite orders, each by more than any stated margin, and it's otherwise too close to tell if one is within that margin. Signs are counted likewise. A percentage is null where the mean size is within the margin. Agreement between methods doesn't show that they're right.", "quantities": [{"quantity": "the shallow state's energy over that on the face, in eV", "methods_and_checks": ["Plane-wave PAW DFT in VASP 6.6.1, with its usual datasets at 450 eV. rev-vdW-DF2 made the structures, from the proposals of the learned potential PET-MAD. RPBE, BEEF-vdW and r²SCAN+rVV10 are single points on those, with all lengths scaled to each one's own lattice. The face is an ideal one, in a small cell with no other defect, and energies are electronic unless they say otherwise. The shallow zone is the first 2 to 3 Å under the face, and the deep one the next as many. The values are for one atom going under, while any others stay on the face. Our check against measurements, mostly quoted ones, had only lone atoms in pure metals, with no halogen and only two on a lattice site. It added the interstitials' zero-point energies. For the deepest H's energy against the enthalpy of solution in the bulk, in 14 cases (H), rev-vdW-DF2 was off by a mean 0.11 eV (24% of their mean size), and by 21% in the changes between them, which met our mark. The first figure is 42% in RPBE, 52% in BEEF-vdW and 23% in r²SCAN+rVV10. For the face's state against the deepest, beside the enthalpy of segregation, in 15 cases (C, S, Si and H), rev-vdW-DF2 was off by a mean 0.29 eV (23% of their mean size), and by 56% in the changes between them, which missed our mark. The first figure is 25% in RPBE, 25% in BEEF-vdW and 30% in r²SCAN+rVV10. Those on a lattice site were off by 0.70 eV (50%) and 0.75 eV (79%), against measurements that we had marked beforehand as weak. For the barriers against measured ones, most of which are of diffusion in the bulk and were set beside the inner hop's, in 15 cases (C, H, N and O), rev-vdW-DF2 was off by a mean 0.24 eV (18% of their mean size), and by 34% in the changes between them, which missed our mark. The first figure is 17% in RPBE, 19% in BEEF-vdW and 19% in r²SCAN+rVV10."], "members": [{"member": "H", "note": "The clean slab may be a magnet, as its test with spin gave no usable energy.", "rev-vdW-DF2": 1.28, "RPBE": 1.33, "BEEF-vdW": 1.47, "r²SCAN+rVV10": 1.4}, {"member": "B", "note": "The clean slab may be a magnet, as its test with spin gave no usable energy. The shallow state has one of the film's atoms 1.2 Å off its site, so its energy includes that rearrangement. The shallow state isn't the lowest that was found. A structure with one of the film's atoms moved by over 1.5 Å lies 0.82 eV lower, in rev-vdW-DF2 on the structures' mesh, and such structures weren't sought for themselves. The deep state may be a magnet, as its test with spin gave no usable energy. The top before the deep state may be a magnet, as its test with spin gave no usable energy. The top before the deep state may be too high, as another route couldn't be settled in DFT. Its proposed saddle didn't converge.", "rev-vdW-DF2": 1.8, "RPBE": 1.83, "BEEF-vdW": 1.92, "r²SCAN+rVV10": 2.26}, {"member": "C", "note": "The clean slab may be a magnet, as its test with spin gave no usable energy. The shallow state has one of the film's atoms 1.4 Å off its site, so its energy includes that rearrangement. The shallow state isn't the lowest that was found. A structure with one of the film's atoms moved by over 1.5 Å lies 0.27 eV lower, in rev-vdW-DF2 on the structures' mesh, and such structures weren't sought for themselves. The top before the shallow state has a minimum on its inner side that lies 0.27 eV under that side's state, so the barrier from there is that much higher.", "rev-vdW-DF2": 2.04, "RPBE": 2.14, "BEEF-vdW": 2.18, "r²SCAN+rVV10": 2.49}, {"member": "N", "note": "The clean slab may be a magnet, as its test with spin gave no usable energy. The top before the deep state may be a magnet, as its test with spin gave no usable energy.", "rev-vdW-DF2": 1.95, "RPBE": 2.08, "BEEF-vdW": 2.13, "r²SCAN+rVV10": 2.42}, {"member": "O", "note": "The clean slab may be a magnet, as its test with spin gave no usable energy. The top before the shallow state may be a magnet, as its test with spin gave no usable energy.", "rev-vdW-DF2": 2.54, "RPBE": 2.83, "BEEF-vdW": 2.85, "r²SCAN+rVV10": 2.98}, {"member": "F", "note": "The clean slab may be a magnet, as its test with spin gave no usable energy.", "rev-vdW-DF2": 3.89, "RPBE": 4.14, "BEEF-vdW": 4.12, "r²SCAN+rVV10": 4.41}], "agreement": {"margin": 0.05, "all methods": {"on_each_member's_sign": {"agree": 6, "disagree": 0}, "on_each_pair's_order": {"agree": 14, "disagree": 0, "too_close_to_tell": 1}}, "RPBE against rev-vdW-DF2": {"on_each_member's_sign": {"agree": 6, "disagree": 0}, "on_each_pair's_order": {"agree": 15, "disagree": 0}, "mean_difference": 0.142, "mean_absolute_difference_as_percent_of_the_mean_size": 6.3, "mean_absolute_difference_in_changes_between_members_as_percent_of_their_mean_size": 12.6}, "BEEF-vdW against rev-vdW-DF2": {"on_each_member's_sign": {"agree": 6, "disagree": 0}, "on_each_pair's_order": {"agree": 14, "disagree": 0, "too_close_to_tell": 1}, "mean_difference": 0.195, "mean_absolute_difference_as_percent_of_the_mean_size": 8.7, "mean_absolute_difference_in_changes_between_members_as_percent_of_their_mean_size": 8.0}, "r²SCAN+rVV10 against rev-vdW-DF2": {"on_each_member's_sign": {"agree": 6, "disagree": 0}, "on_each_pair's_order": {"agree": 15, "disagree": 0}, "mean_difference": 0.41, "mean_absolute_difference_as_percent_of_the_mean_size": 18.2, "mean_absolute_difference_in_changes_between_members_as_percent_of_their_mean_size": 13.7}}}, {"quantity": "the deep state's energy over that on the face, in eV", "methods_and_checks": ["Plane-wave PAW DFT in VASP 6.6.1, with its usual datasets at 450 eV. rev-vdW-DF2 made the structures, from the proposals of the learned potential PET-MAD. RPBE, BEEF-vdW and r²SCAN+rVV10 are single points on those, with all lengths scaled to each one's own lattice. The face is an ideal one, in a small cell with no other defect, and energies are electronic unless they say otherwise. The shallow zone is the first 2 to 3 Å under the face, and the deep one the next as many. The values are for one atom going under, while any others stay on the face. Our check against measurements, mostly quoted ones, had only lone atoms in pure metals, with no halogen and only two on a lattice site. It added the interstitials' zero-point energies. For the deepest H's energy against the enthalpy of solution in the bulk, in 14 cases (H), rev-vdW-DF2 was off by a mean 0.11 eV (24% of their mean size), and by 21% in the changes between them, which met our mark. The first figure is 42% in RPBE, 52% in BEEF-vdW and 23% in r²SCAN+rVV10. For the face's state against the deepest, beside the enthalpy of segregation, in 15 cases (C, S, Si and H), rev-vdW-DF2 was off by a mean 0.29 eV (23% of their mean size), and by 56% in the changes between them, which missed our mark. The first figure is 25% in RPBE, 25% in BEEF-vdW and 30% in r²SCAN+rVV10. Those on a lattice site were off by 0.70 eV (50%) and 0.75 eV (79%), against measurements that we had marked beforehand as weak. For the barriers against measured ones, most of which are of diffusion in the bulk and were set beside the inner hop's, in 15 cases (C, H, N and O), rev-vdW-DF2 was off by a mean 0.24 eV (18% of their mean size), and by 34% in the changes between them, which missed our mark. The first figure is 17% in RPBE, 19% in BEEF-vdW and 19% in r²SCAN+rVV10."], "members": [{"member": "H", "note": "The clean slab may be a magnet, as its test with spin gave no usable energy.", "rev-vdW-DF2": 1.29, "RPBE": 1.33, "BEEF-vdW": 1.47, "r²SCAN+rVV10": 1.33}, {"member": "B", "note": "The clean slab may be a magnet, as its test with spin gave no usable energy. The shallow state has one of the film's atoms 1.2 Å off its site, so its energy includes that rearrangement. The shallow state isn't the lowest that was found. A structure with one of the film's atoms moved by over 1.5 Å lies 0.82 eV lower, in rev-vdW-DF2 on the structures' mesh, and such structures weren't sought for themselves. The deep state may be a magnet, as its test with spin gave no usable energy. The top before the deep state may be a magnet, as its test with spin gave no usable energy. The top before the deep state may be too high, as another route couldn't be settled in DFT. Its proposed saddle didn't converge.", "rev-vdW-DF2": 2.44, "RPBE": 2.44, "BEEF-vdW": 2.57, "r²SCAN+rVV10": 2.92}, {"member": "C", "note": "The clean slab may be a magnet, as its test with spin gave no usable energy. The shallow state has one of the film's atoms 1.4 Å off its site, so its energy includes that rearrangement. The shallow state isn't the lowest that was found. A structure with one of the film's atoms moved by over 1.5 Å lies 0.27 eV lower, in rev-vdW-DF2 on the structures' mesh, and such structures weren't sought for themselves. The top before the shallow state has a minimum on its inner side that lies 0.27 eV under that side's state, so the barrier from there is that much higher.", "rev-vdW-DF2": 2.69, "RPBE": 2.73, "BEEF-vdW": 2.86, "r²SCAN+rVV10": 3.16}, {"member": "N", "note": "The clean slab may be a magnet, as its test with spin gave no usable energy. The top before the deep state may be a magnet, as its test with spin gave no usable energy.", "rev-vdW-DF2": 2.59, "RPBE": 2.71, "BEEF-vdW": 2.8, "r²SCAN+rVV10": 3.01}, {"member": "O", "note": "The clean slab may be a magnet, as its test with spin gave no usable energy. The top before the shallow state may be a magnet, as its test with spin gave no usable energy.", "rev-vdW-DF2": 3.04, "RPBE": 3.25, "BEEF-vdW": 3.31, "r²SCAN+rVV10": 3.43}, {"member": "F", "note": "The clean slab may be a magnet, as its test with spin gave no usable energy.", "rev-vdW-DF2": 4.8, "RPBE": 5.04, "BEEF-vdW": 5.03, "r²SCAN+rVV10": 5.28}, {"member": "Cl", "note": "The clean slab may be a magnet, as its test with spin gave no usable energy. The deep state has one of the film's atoms 1.4 Å off its site, so its energy includes that rearrangement. The deep state isn't the lowest that was found. A structure with one of the film's atoms moved by over 1.5 Å lies 1.89 eV lower, in rev-vdW-DF2 on the structures' mesh, and such structures weren't sought for themselves.", "rev-vdW-DF2": 7.15, "RPBE": 7.38, "BEEF-vdW": 7.54, "r²SCAN+rVV10": 8.17}], "agreement": {"margin": 0.05, "all methods": {"on_each_member's_sign": {"agree": 7, "disagree": 0}, "on_each_pair's_order": {"agree": 20, "disagree": 0, "too_close_to_tell": 1}}, "RPBE against rev-vdW-DF2": {"on_each_member's_sign": {"agree": 7, "disagree": 0}, "on_each_pair's_order": {"agree": 20, "disagree": 0, "too_close_to_tell": 1}, "mean_difference": 0.126, "mean_absolute_difference_as_percent_of_the_mean_size": 3.7, "mean_absolute_difference_in_changes_between_members_as_percent_of_their_mean_size": 5.6}, "BEEF-vdW against rev-vdW-DF2": {"on_each_member's_sign": {"agree": 7, "disagree": 0}, "on_each_pair's_order": {"agree": 21, "disagree": 0}, "mean_difference": 0.226, "mean_absolute_difference_as_percent_of_the_mean_size": 6.6, "mean_absolute_difference_in_changes_between_members_as_percent_of_their_mean_size": 4.5}, "r²SCAN+rVV10 against rev-vdW-DF2": {"on_each_member's_sign": {"agree": 7, "disagree": 0}, "on_each_pair's_order": {"agree": 21, "disagree": 0}, "mean_difference": 0.471, "mean_absolute_difference_as_percent_of_the_mean_size": 13.8, "mean_absolute_difference_in_changes_between_members_as_percent_of_their_mean_size": 14.0}}}, {"quantity": "the barrier from the face to the shallow state, in eV", "methods_and_checks": ["Plane-wave PAW DFT in VASP 6.6.1, with its usual datasets at 450 eV. rev-vdW-DF2 made the structures, from the proposals of the learned potential PET-MAD. RPBE, BEEF-vdW and r²SCAN+rVV10 are single points on those, with all lengths scaled to each one's own lattice. The face is an ideal one, in a small cell with no other defect, and energies are electronic unless they say otherwise. The shallow zone is the first 2 to 3 Å under the face, and the deep one the next as many. The values are for one atom going under, while any others stay on the face. Our check against measurements, mostly quoted ones, had only lone atoms in pure metals, with no halogen and only two on a lattice site. It added the interstitials' zero-point energies. For the deepest H's energy against the enthalpy of solution in the bulk, in 14 cases (H), rev-vdW-DF2 was off by a mean 0.11 eV (24% of their mean size), and by 21% in the changes between them, which met our mark. The first figure is 42% in RPBE, 52% in BEEF-vdW and 23% in r²SCAN+rVV10. For the face's state against the deepest, beside the enthalpy of segregation, in 15 cases (C, S, Si and H), rev-vdW-DF2 was off by a mean 0.29 eV (23% of their mean size), and by 56% in the changes between them, which missed our mark. The first figure is 25% in RPBE, 25% in BEEF-vdW and 30% in r²SCAN+rVV10. Those on a lattice site were off by 0.70 eV (50%) and 0.75 eV (79%), against measurements that we had marked beforehand as weak. For the barriers against measured ones, most of which are of diffusion in the bulk and were set beside the inner hop's, in 15 cases (C, H, N and O), rev-vdW-DF2 was off by a mean 0.24 eV (18% of their mean size), and by 34% in the changes between them, which missed our mark. The first figure is 17% in RPBE, 19% in BEEF-vdW and 19% in r²SCAN+rVV10."], "members": [{"member": "H", "note": "The clean slab may be a magnet, as its test with spin gave no usable energy.", "rev-vdW-DF2": 1.37, "RPBE": 1.44, "BEEF-vdW": 1.55, "r²SCAN+rVV10": 1.52}, {"member": "B", "note": "The clean slab may be a magnet, as its test with spin gave no usable energy. The shallow state has one of the film's atoms 1.2 Å off its site, so its energy includes that rearrangement. The shallow state isn't the lowest that was found. A structure with one of the film's atoms moved by over 1.5 Å lies 0.82 eV lower, in rev-vdW-DF2 on the structures' mesh, and such structures weren't sought for themselves. The deep state may be a magnet, as its test with spin gave no usable energy. The top before the deep state may be a magnet, as its test with spin gave no usable energy. The top before the deep state may be too high, as another route couldn't be settled in DFT. Its proposed saddle didn't converge.", "rev-vdW-DF2": 2.16, "RPBE": 2.18, "BEEF-vdW": 2.27, "r²SCAN+rVV10": 2.67}, {"member": "C", "note": "The clean slab may be a magnet, as its test with spin gave no usable energy. The shallow state has one of the film's atoms 1.4 Å off its site, so its energy includes that rearrangement. The shallow state isn't the lowest that was found. A structure with one of the film's atoms moved by over 1.5 Å lies 0.27 eV lower, in rev-vdW-DF2 on the structures' mesh, and such structures weren't sought for themselves. The top before the shallow state has a minimum on its inner side that lies 0.27 eV under that side's state, so the barrier from there is that much higher.", "rev-vdW-DF2": 2.04, "RPBE": 2.14, "BEEF-vdW": 2.18, "r²SCAN+rVV10": 2.49}, {"member": "N", "note": "The clean slab may be a magnet, as its test with spin gave no usable energy. The top before the deep state may be a magnet, as its test with spin gave no usable energy.", "rev-vdW-DF2": 2.18, "RPBE": 2.33, "BEEF-vdW": 2.4, "r²SCAN+rVV10": 2.63}, {"member": "O", "note": "The clean slab may be a magnet, as its test with spin gave no usable energy. The top before the shallow state may be a magnet, as its test with spin gave no usable energy.", "rev-vdW-DF2": 3.14, "RPBE": 3.46, "BEEF-vdW": 3.47, "r²SCAN+rVV10": 3.55}, {"member": "F", "note": "The clean slab may be a magnet, as its test with spin gave no usable energy.", "rev-vdW-DF2": 4.44, "RPBE": 4.7, "BEEF-vdW": 4.66, "r²SCAN+rVV10": 5.04}], "agreement": {"margin": 0.05, "all methods": {"on_each_member's_sign": {"agree": 6, "disagree": 0}, "on_each_pair's_order": {"agree": 13, "disagree": 0, "too_close_to_tell": 2}}, "RPBE against rev-vdW-DF2": {"on_each_member's_sign": {"agree": 6, "disagree": 0}, "on_each_pair's_order": {"agree": 13, "disagree": 0, "too_close_to_tell": 2}, "mean_difference": 0.153, "mean_absolute_difference_as_percent_of_the_mean_size": 6.0, "mean_absolute_difference_in_changes_between_members_as_percent_of_their_mean_size": 11.4}, "BEEF-vdW against rev-vdW-DF2": {"on_each_member's_sign": {"agree": 6, "disagree": 0}, "on_each_pair's_order": {"agree": 14, "disagree": 0, "too_close_to_tell": 1}, "mean_difference": 0.2, "mean_absolute_difference_as_percent_of_the_mean_size": 7.8, "mean_absolute_difference_in_changes_between_members_as_percent_of_their_mean_size": 7.4}, "r²SCAN+rVV10 against rev-vdW-DF2": {"on_each_member's_sign": {"agree": 6, "disagree": 0}, "on_each_pair's_order": {"agree": 14, "disagree": 0, "too_close_to_tell": 1}, "mean_difference": 0.428, "mean_absolute_difference_as_percent_of_the_mean_size": 16.8, "mean_absolute_difference_in_changes_between_members_as_percent_of_their_mean_size": 13.7}}}, {"quantity": "the barrier from the shallow state to the deep state, in eV", "methods_and_checks": ["Plane-wave PAW DFT in VASP 6.6.1, with its usual datasets at 450 eV. rev-vdW-DF2 made the structures, from the proposals of the learned potential PET-MAD. RPBE, BEEF-vdW and r²SCAN+rVV10 are single points on those, with all lengths scaled to each one's own lattice. The face is an ideal one, in a small cell with no other defect, and energies are electronic unless they say otherwise. The shallow zone is the first 2 to 3 Å under the face, and the deep one the next as many. The values are for one atom going under, while any others stay on the face. Our check against measurements, mostly quoted ones, had only lone atoms in pure metals, with no halogen and only two on a lattice site. It added the interstitials' zero-point energies. For the deepest H's energy against the enthalpy of solution in the bulk, in 14 cases (H), rev-vdW-DF2 was off by a mean 0.11 eV (24% of their mean size), and by 21% in the changes between them, which met our mark. The first figure is 42% in RPBE, 52% in BEEF-vdW and 23% in r²SCAN+rVV10. For the face's state against the deepest, beside the enthalpy of segregation, in 15 cases (C, S, Si and H), rev-vdW-DF2 was off by a mean 0.29 eV (23% of their mean size), and by 56% in the changes between them, which missed our mark. The first figure is 25% in RPBE, 25% in BEEF-vdW and 30% in r²SCAN+rVV10. Those on a lattice site were off by 0.70 eV (50%) and 0.75 eV (79%), against measurements that we had marked beforehand as weak. For the barriers against measured ones, most of which are of diffusion in the bulk and were set beside the inner hop's, in 15 cases (C, H, N and O), rev-vdW-DF2 was off by a mean 0.24 eV (18% of their mean size), and by 34% in the changes between them, which missed our mark. The first figure is 17% in RPBE, 19% in BEEF-vdW and 19% in r²SCAN+rVV10."], "members": [{"member": "H", "note": "The clean slab may be a magnet, as its test with spin gave no usable energy.", "rev-vdW-DF2": 0.42, "RPBE": 0.4, "BEEF-vdW": 0.41, "r²SCAN+rVV10": 0.5}, {"member": "B", "note": "The clean slab may be a magnet, as its test with spin gave no usable energy. The shallow state has one of the film's atoms 1.2 Å off its site, so its energy includes that rearrangement. The shallow state isn't the lowest that was found. A structure with one of the film's atoms moved by over 1.5 Å lies 0.82 eV lower, in rev-vdW-DF2 on the structures' mesh, and such structures weren't sought for themselves. The deep state may be a magnet, as its test with spin gave no usable energy. The top before the deep state may be a magnet, as its test with spin gave no usable energy. The top before the deep state may be too high, as another route couldn't be settled in DFT. Its proposed saddle didn't converge.", "rev-vdW-DF2": 0.87, "RPBE": 0.84, "BEEF-vdW": 0.88, "r²SCAN+rVV10": 0.93}, {"member": "N", "note": "The clean slab may be a magnet, as its test with spin gave no usable energy. The top before the deep state may be a magnet, as its test with spin gave no usable energy.", "rev-vdW-DF2": 1.02, "RPBE": 0.94, "BEEF-vdW": 0.98, "r²SCAN+rVV10": 1.04}, {"member": "O", "note": "The clean slab may be a magnet, as its test with spin gave no usable energy. The top before the shallow state may be a magnet, as its test with spin gave no usable energy.", "rev-vdW-DF2": 0.6, "RPBE": 0.51, "BEEF-vdW": 0.52, "r²SCAN+rVV10": 0.54}, {"member": "F", "note": "The clean slab may be a magnet, as its test with spin gave no usable energy.", "rev-vdW-DF2": 1.02, "RPBE": 1.01, "BEEF-vdW": 1.04, "r²SCAN+rVV10": 1.02}], "agreement": {"margin": 0.05, "all methods": {"on_each_member's_sign": {"agree": 5, "disagree": 0}, "on_each_pair's_order": {"agree": 8, "disagree": 0, "too_close_to_tell": 2}}, "RPBE against rev-vdW-DF2": {"on_each_member's_sign": {"agree": 5, "disagree": 0}, "on_each_pair's_order": {"agree": 9, "disagree": 0, "too_close_to_tell": 1}, "mean_difference": -0.046, "mean_absolute_difference_as_percent_of_the_mean_size": 5.9, "mean_absolute_difference_in_changes_between_members_as_percent_of_their_mean_size": 13.6}, "BEEF-vdW against rev-vdW-DF2": {"on_each_member's_sign": {"agree": 5, "disagree": 0}, "on_each_pair's_order": {"agree": 9, "disagree": 0, "too_close_to_tell": 1}, "mean_difference": -0.02, "mean_absolute_difference_as_percent_of_the_mean_size": 4.1, "mean_absolute_difference_in_changes_between_members_as_percent_of_their_mean_size": 15.4}, "r²SCAN+rVV10 against rev-vdW-DF2": {"on_each_member's_sign": {"agree": 5, "disagree": 0}, "on_each_pair's_order": {"agree": 8, "disagree": 0, "too_close_to_tell": 2}, "mean_difference": 0.02, "mean_absolute_difference_as_percent_of_the_mean_size": 5.6, "mean_absolute_difference_in_changes_between_members_as_percent_of_their_mean_size": 21.0}}}]}